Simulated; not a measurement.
{"subject": "Diffusion of one Cu adatom at a close-packed step of Mo(110)", "series": ["Adatoms at a close-packed step of Mo(110), in which the adatom changes", "Cu adatoms at a close-packed step of metals' bcc (110) faces, in which the substrate's metal changes"], "substrate": "The cell has Mo₈₀ and one adatom, in 10.89 × 11.76 Å at 90°, and is 24.7 Å high. It was cut from the bcc crystal (a = 3.143 Å in r²SCAN+rVV10), with close-packed rows along x, and its lowest 40 atoms are held. The slab is the vicinal (5 4 1) face, whose straight steps have no kinks and lie only four or five rows apart. The clean slab was relaxed in each semilocal method, also from one random shake, which found nothing lower by over 0.02 eV. No other reconstruction was tried, whatever the real face does.", "method": {"r²SCAN+rVV10": "Plane-wave PAW in the DFT code, with a cutoff of 450 eV (the middle of a smooth one), 3 × 3 k-points centred on Γ, Gaussian smearing of 0.15 eV extrapolated to zero, and a dipole correction. Sites and saddles were run without spin, unless a test of each found a lower magnetic state. Each site and saddle is converged to 0.03 eV/Å on DFT's own forces, and each saddle's DFT curvature along its path is negative or nearly zero, unless a doubt says otherwise. Forces had an SCF tolerance of 1e-6 eV an atom, which is looser than the default. Each energy had the default, and the program's search for lower electronic states. In a magnetic slab that search keeps the order of the slab's moments.", "PBEsol": "Converged in the same way at its own lattice constant (-0.4%), with a cutoff of 420 eV. Its points began at r²SCAN+rVV10's, and it had no search of its own for other sites or paths.", "RPBE": "Converged in the same way at its own lattice constant (+1.0%), with a cutoff of 420 eV. Its points began at r²SCAN+rVV10's, and it had no search of its own for other sites or paths.", "search": "The learned potential PET-MAD-S v1.6.0 and then PET-OMAD-S v1.0.0, corrected to this case's 39 r²SCAN+rVV10 points, proposed the structures. From 25 unlike places it found 4 sites and traced 5 paths between sites, and 2 exchanges with one surface atom, of which DFT followed the lowest if it came within about 0.6 eV of the hops. Every energy here is DFT's, but which sites a saddle joins, and the stability of each point in other directions, rest on that corrected potential.", "left_out": "The energies have no zero-point or thermal part, and no spin–orbit coupling. The cell is neutral, and the surface has no defects but those named."}, "known_errors": ["Against 5 measured barriers along steps, r²SCAN+rVV10's median error is 35% (0.27 eV), and against 10 measured Ehrlich–Schwoebel barriers it is 0.15 eV (120% of their mean size), with 0.68 eV the worst. PBEsol's are 39% and 136%, and RPBE's 30% and 98%. Always guessing the median measured value would err by 18% and 0.05 eV (44%), so both miss our marks. It was noticed afterwards that one measured descent probably counts from a trap at the step's brink. Counted so, r²SCAN+rVV10's median error falls to 0.10 eV (85%), which still misses. Real steps have kinks, at which descent can be easier. On flat faces, mostly of metals, r²SCAN+rVV10's barriers have a median error of 26% against 87 measurements, which misses our mark of 20%.", "Against 26 measured adsorption energies of metal atoms, nearly all on metals, r²SCAN+rVV10's median error is 26% (0.53 eV; always guessing the measured median gives 15%), and it binds too strongly in 21. That misses our mark of 10%.", "A harder search from other starts, begun on another potential, was made for 7 random cases of this sort (1 slower one had not ended, and may do worse). It changed none of 27 barriers by over 0.03 eV, and 1 more had a value in only one of the searches. Rearranged structures are only met by chance, and it met one over 0.1 eV below the usual search's lowest in none of those cases.", "In 4 random cases at steps, one more layer with a finer k-mesh and more vacuum changed barriers by a mean of 0.02 eV (4% of their mean size) and at most 0.05 eV, and adsorption energies by a mean of 0.01 eV (1% or less of their mean size) and at most 0.01 eV. It changed one case's Ehrlich–Schwoebel barriers by more, from +0.09 to -0.06 eV by a hop, and from -0.07 to -0.16 by exchange. Wider terraces weren't tried. "], "meanings": "An adsorption energy is from the clean slab and the free atom, and is negative where the atom binds. The terrace's hop runs along the step, between the first and second rows behind the edge's own. A barrier for descending counts from the lowest site at the brink, or from the terrace's if the brink has none. An Ehrlich–Schwoebel barrier is the descent's saddle less that of the terrace's hop. In an exchange the adatom takes the place of an atom of the edge, and pushes it out to the step's foot. Exchange on the terrace and along the foot isn't covered, though on some (100) faces it is the terrace's easier move.", "doubts": ["Some of these results are doubtful; see the notes after them."], "energies_eV": {"barrier for hopping on the terrace": {"r²SCAN+rVV10": 0.257, "PBEsol": 0.263, "RPBE": 0.2}, "barrier for hopping along the step's foot": {"r²SCAN+rVV10": 0.382, "PBEsol": 0.367, "RPBE": 0.296}, "barrier for descending by a hop": {"r²SCAN+rVV10": 0.562, "PBEsol": 0.563, "RPBE": 0.41}, "Ehrlich–Schwoebel barrier, by a hop": {"r²SCAN+rVV10": 0.415, "PBEsol": 0.395, "RPBE": 0.288}, "barrier for descending by exchange": {"r²SCAN+rVV10": 1.05, "PBEsol": 1.012, "RPBE": 1.025}, "Ehrlich–Schwoebel barrier, by exchange": {"r²SCAN+rVV10": 0.903, "PBEsol": 0.844, "RPBE": 0.903}, "energy at the step's foot, from the terrace": {"r²SCAN+rVV10": -0.609, "PBEsol": -0.595, "RPBE": -0.452}, "adsorption energy at the step's foot": {"r²SCAN+rVV10": -4.301, "PBEsol": -4.28, "RPBE": -3.341}}, "agreement_between_methods": ["The barrier for hopping along the step's foot spans 0.086 eV among these 3 methods, or 25% of their mean size.", "The adsorption energy at the step's foot spans 0.960 eV among these 3 methods, or 24% of their mean size.", "Of descent by a hop and descent by exchange, descent by a hop is lower in r²SCAN+rVV10, PBEsol and RPBE.", "They agree on the sign of each energy that more than one of them gives."], "rates_per_second": {"about": "At 25, 100, 250 and 400 °C, for crossing one copy of that saddle from the site that its barrier counts from, by transition-state theory with no tunnelling or recrossing. Every method takes r²SCAN+rVV10's prefactors, which treat the adatom alone, on a held slab, as a quantum harmonic oscillator. The prefactors haven't been checked against measurements, and an error of 0.1 eV in a barrier changes a rate 49-fold at 25 °C and 5.6-fold at 400 °C.", "hopping on the terrace": {"prefactor": "1.0e12, 1.0e12, 1.0e12, 1.0e12 (from vibrations of 1.0, 3.4 and 5.3 THz at the site, and 3.1 and 5.6 THz across the saddle)", "r²SCAN+rVV10": "4.6e7, 3.5e8, 3.4e9, 1.2e10", "PBEsol": "3.7e7, 2.9e8, 3.0e9, 1.1e10", "RPBE": "4.2e8, 2.0e9, 1.2e10, 3.2e10", "fastest_over_slowest": "12, 7.1, 4, 3"}, "hopping along the step's foot": {"prefactor": "2.7e12, 2.7e12, 2.7e12, 2.7e12 (from vibrations of 2.6, 3.6 and 5.3 THz at the site, and 3.4 and 5.4 THz across the saddle)", "r²SCAN+rVV10": "9.6e5, 1.9e7, 5.7e8, 3.8e9", "PBEsol": "1.7e6, 3.0e7, 8.0e8, 4.9e9", "RPBE": "2.7e7, 2.8e8, 3.8e9, 1.7e10", "fastest_over_slowest": "28, 15, 6.7, 4.4"}, "descending by a hop": {"prefactor": "1.3e12, 1.3e12, 1.3e12, 1.3e12 (from vibrations of 1.2, 3.3 and 5.3 THz at the site, and 2.9 and 5.3 THz across the saddle)", "r²SCAN+rVV10": "4.2e2, 3.4e4, 5.1e6, 8.2e7", "PBEsol": "4.0e2, 3.3e4, 5.0e6, 8.0e7", "RPBE": "1.6e5, 3.8e6, 1.5e8, 1.1e9", "fastest_over_slowest": "3.9e2, 1.2e2, 30, 14"}, "descending by exchange": {"prefactor": "1.0e12, 1.0e12, 1.0e12, 1.0e12 (assumed to be that for hopping on the terrace, so these rates may be tenfold off or more)", "r²SCAN+rVV10": "1.8e-6, 6.7e-3, 7.8e1, 1.4e4", "PBEsol": "8.0e-6, 2.2e-2, 1.8e2, 2.7e4", "RPBE": "4.8e-6, 1.5e-2, 1.4e2, 2.2e4", "fastest_over_slowest": "4.4, 3.3, 2.3, 1.9"}}, "sites_and_saddles_in_r²SCAN+rVV10": {"terrace site": {"nearest_neighbours_A": "1 Mo at 2.49, 1 Mo at 2.50, 1 Mo at 2.84, 1 Mo at 2.95", "distance_beyond_the_edge's_row_A": -3.72, "height_over_the_edge's_row_A": 1.99, "most_displaced_atom_of_the_slab": "Mo, by 0.06 Å", "adatom's_Bader_charge_e": -0.28, "adatom's_Hirshfeld_moment_muB": 0.0, "cell's_moment_muB": 1.01, "change_in_the_work_function_eV": -0.12, "atoms_around_the_adatom_A": "Cu 0.00 0.00 0.00; Mo -0.98 -1.59 -1.65; Mo 0.86 0.98 -2.13; Mo 1.78 -1.54 -1.59; Mo -1.88 0.94 -2.07; Mo -0.08 -0.74 -3.95"}, "saddle on the terrace": {"energy_over_the_terrace_site_eV": 0.257, "nearest_neighbours_A": "2 Mo at 2.48", "distance_beyond_the_edge's_row_A": -3.76, "height_over_the_edge's_row_A": 2.11, "most_displaced_atom_of_the_slab": "Mo, by 0.08 Å", "adatom's_Bader_charge_e": -0.24, "adatom's_Hirshfeld_moment_muB": 0.0, "cell's_moment_muB": 1.0, "change_in_the_work_function_eV": -0.17, "adatom's_rough_share_of_the_motion_along_the_path": 0.98, "atoms_around_the_adatom_A": "Cu 0.00 0.00 0.00; Mo 0.52 -1.68 -1.75; Mo -0.50 0.92 -2.25; Mo -2.24 -1.59 -1.73; Mo 2.25 0.86 -2.19; Mo -3.18 0.88 -2.20; Mo 3.20 -1.63 -1.73"}, "site at the brink": {"energy_over_the_terrace_site_eV": 0.11, "nearest_neighbours_A": "1 Mo at 2.50, 1 Mo at 2.53, 1 Mo at 2.81, 1 Mo at 2.96", "distance_beyond_the_edge's_row_A": -1.27, "height_over_the_edge's_row_A": 1.98, "most_displaced_atom_of_the_slab": "Mo, by 0.06 Å", "adatom's_Bader_charge_e": -0.29, "adatom's_Hirshfeld_moment_muB": 0.0, "cell's_moment_muB": 1.09, "change_in_the_work_function_eV": -0.07, "atoms_around_the_adatom_A": "Cu 0.00 0.00 0.00; Mo 1.02 0.89 -2.10; Mo -0.86 -1.65 -1.72; Mo -1.72 0.86 -2.05; Mo 1.88 -1.58 -1.66; Mo 0.02 -0.86 -3.92"}, "saddle of the descent by a hop": {"energy_over_the_terrace_site_eV": 0.672, "nearest_neighbours_A": "1 Mo at 2.51, 1 Mo at 2.52", "distance_beyond_the_edge's_row_A": 0.98, "height_over_the_edge's_row_A": 1.9, "most_displaced_atom_of_the_slab": "Mo, by 0.07 Å", "adatom's_Bader_charge_e": -0.25, "adatom's_Hirshfeld_moment_muB": 0.0, "cell's_moment_muB": 1.08, "change_in_the_work_function_eV": -0.14, "adatom's_rough_share_of_the_motion_along_the_path": 0.99, "atoms_around_the_adatom_A": "Cu 0.00 0.00 0.00; Mo 1.41 0.58 -2.00; Mo -1.36 0.61 -2.03; Mo 0.45 3.06 -2.45; Mo 0.45 -1.17 -3.75; Mo -0.50 1.36 -4.27; Mo -2.26 3.08 -2.45; Mo -2.28 -1.18 -3.76; Mo 4.03 0.59 -2.04"}, "saddle of the descent by exchange": {"energy_over_the_terrace_site_eV": 1.16, "nearest_neighbours_A": "1 Mo at 2.49, 1 Mo at 2.53, 1 Mo at 2.63, 1 Mo at 2.85", "distance_beyond_the_edge's_row_A": -0.74, "height_over_the_edge's_row_A": 1.27, "most_displaced_atom_of_the_slab": "Mo, by 1.36 Å, with its neighbours 1 Mo at 2.37, 1 Mo at 2.43, 1 Cu at 2.49, 1 Mo at 2.69 Å", "adatom's_Bader_charge_e": -0.39, "adatom's_Hirshfeld_moment_muB": 0.0, "cell's_moment_muB": 1.03, "change_in_the_work_function_eV": 0.02, "adatom's_rough_share_of_the_motion_along_the_path": 0.36, "atoms_around_the_adatom_A": "Cu 0.00 0.00 0.00; Mo 0.17 -2.25 -1.04; Mo -1.22 1.61 -1.52; Mo 1.57 1.52 -1.46; Mo 2.50 -0.90 -1.04; Mo -2.83 -0.92 -1.14; Mo 0.59 -0.25 -3.26; Mo -2.10 -0.19 -3.34; Mo -1.26 -2.75 -2.87"}, "site at the step's foot": {"energy_over_the_terrace_site_eV": -0.609, "nearest_neighbours_A": "1 Mo at 2.46, 1 Mo at 2.63, 1 Mo at 2.66, 1 Mo at 2.78", "distance_beyond_the_edge's_row_A": 2.5, "height_over_the_edge's_row_A": -0.1, "most_displaced_atom_of_the_slab": "Mo, by 0.08 Å", "adatom's_Bader_charge_e": -0.34, "adatom's_Hirshfeld_moment_muB": 0.0, "cell's_moment_muB": 1.01, "change_in_the_work_function_eV": 0.01, "atoms_around_the_adatom_A": "Cu 0.00 0.00 0.00; Mo 1.02 0.70 -2.13; Mo -0.84 -1.85 -1.68; Mo -0.86 2.49 -0.34; Mo -1.76 0.68 -2.04; Mo 1.87 2.42 -0.36; Mo 1.88 -1.80 -1.67; Mo 0.02 3.23 -2.59; Mo 0.03 -0.98 -4.03"}, "saddle along the step's foot": {"energy_over_the_terrace_site_eV": -0.227, "nearest_neighbours_A": "1 Mo at 2.47, 1 Mo at 2.62, 1 Mo at 2.65", "distance_beyond_the_edge's_row_A": 2.6, "height_over_the_edge's_row_A": 0.05, "most_displaced_atom_of_the_slab": "Mo, by 0.05 Å", "adatom's_Bader_charge_e": -0.24, "adatom's_Hirshfeld_moment_muB": 0.0, "cell's_moment_muB": 1.01, "change_in_the_work_function_eV": -0.03, "adatom's_rough_share_of_the_motion_along_the_path": 0.97, "atoms_around_the_adatom_A": "Cu 0.00 0.00 0.00; Mo -0.55 0.76 -2.28; Mo 0.41 -1.78 -1.88; Mo 0.42 2.56 -0.53; Mo 2.20 0.75 -2.23; Mo -2.30 -1.73 -1.84; Mo -2.30 2.50 -0.52; Mo -3.25 0.75 -2.24; Mo 3.12 -1.74 -1.86; Mo 3.09 2.54 -0.52"}}, "clean_surface": {"work_function_eV": {"r²SCAN+rVV10": 4.47, "PBEsol": 4.47, "RPBE": 4.2}, "largest_Hirshfeld_moment_of_an_atom_muB": {"r²SCAN+rVV10": 0.27, "PBEsol": 0.0, "RPBE": 0.0}}, "free_atom": {"moment_muB": {"r²SCAN+rVV10": 1.0, "PBEsol": 1.0, "RPBE": 1.0}}, "notes_on_the_results": {"doubts": ["The clean slab is magnetic in r²SCAN+rVV10 (up to 0.27 μB on an atom), but not in PBEsol and RPBE. That magnetism may be an error of the functional, which its values then carry."]}, "run_times": ["r²SCAN+rVV10 relaxation of a bulk metal in the DFT code (1 atoms): 9 s on 8 vCPUs (AMD EPYC).", "r²SCAN+rVV10 relaxation of a clean slab (80 atoms): 1,062 s on 16 vCPUs (AMD EPYC).", "search for sites and paths on the learned potential PET-MAD-S v1.6.0 (81 atoms): 692 s on 8 vCPUs (AMD EPYC).", "r²SCAN+rVV10 single points that steer the search in the DFT code, 5 runs (81 atoms): 74 to 448 s each on 16 vCPUs (AMD EPYC, Intel Xeon).", "search for sites and paths on the learned potential PET-OMAD-S v1.0.0, corrected to the DFT points so far, 3 runs (81 atoms): 110 to 262 s each on 8 vCPUs (AMD EPYC, Intel Xeon).", "r²SCAN+rVV10 points that settle a minimum, and its search for lower states, in the DFT code, 3 runs (81 atoms): 1,119 to 2,400 s each on 16 vCPUs (AMD EPYC, Intel Xeon).", "r²SCAN+rVV10 points that settle a saddle, and its search for lower states, in the DFT code, 4 runs (81 atoms): 1,578 to 2,481 s each on 16 vCPUs (AMD EPYC).", "r²SCAN+rVV10 single point of a clean slab, with the search for lower states, in the DFT code (80 atoms): 1,233 s on 16 vCPUs (AMD EPYC).", "r²SCAN+rVV10 states of a free atom in the DFT code (1 atoms): 31 s on 8 vCPUs (AMD EPYC).", "r²SCAN+rVV10 single points for the adatom's vibrations in the DFT code, 6 runs (81 atoms): 732 to 1,100 s each on 16 vCPUs (AMD EPYC, Intel Xeon).", "PBEsol relaxation of a bulk metal in the DFT code (1 atoms): 7 s on 8 vCPUs (AMD EPYC).", "PBEsol relaxation of a clean slab, 2 runs (80 atoms): 63 to 334 s each on 16 vCPUs (AMD EPYC).", "PBEsol single point of a clean slab, with the search for lower states, in the DFT code (80 atoms): 290 s on 16 vCPUs (AMD EPYC).", "PBEsol states of a free atom in the DFT code (1 atoms): 11 s on 8 vCPUs (AMD EPYC).", "PBEsol points that settle a minimum, and its search for lower states, in the DFT code, 3 runs (81 atoms): 315 to 668 s each on 16 vCPUs (AMD EPYC, Intel Xeon).", "PBEsol points that settle a saddle, and its search for lower states, in the DFT code, 4 runs (81 atoms): 334 to 604 s each on 16 vCPUs (AMD EPYC, Intel Xeon).", "RPBE relaxation of a bulk metal in the DFT code (1 atoms): 7 s on 8 vCPUs (AMD EPYC).", "RPBE relaxation of a clean slab, 2 runs (80 atoms): 54 to 359 s each on 16 vCPUs (AMD EPYC).", "RPBE single point of a clean slab, with the search for lower states, in the DFT code (80 atoms): 329 s on 16 vCPUs (AMD EPYC).", "RPBE states of a free atom in the DFT code (1 atoms): 11 s on 8 vCPUs (AMD EPYC).", "RPBE points that settle a minimum, and its search for lower states, in the DFT code, 3 runs (81 atoms): 517 to 564 s each on 16 vCPUs (AMD EPYC, Intel Xeon).", "RPBE points that settle a saddle, and its search for lower states, in the DFT code, 4 runs (81 atoms): 427 to 507 s each on 16 vCPUs (AMD EPYC)."]}